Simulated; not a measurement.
{"formula": "Zr6RhIn2", "space_group": "P-62m", "property": "magnetic moments under pressure", "method": {"name": "r²SCAN, from cells of slightly less and more volume with the shape and atoms relaxed, at 0 K", "program": "our DFT code", "known_error": "In our tests of r²SCAN on three strongly magnetic metals, the net moment's fall with pressure was within 12% of the measured one in two of them, but three times too small in YFe₂, and in 29 crystals whose d ln m/d ln V was 1 or more, another meta-GGA found no magnetic order in half, and typically differed by a factor of two in the rest."}, "caution": "Some of these results are doubtful; see the notes after them.", "values": {"log_moment_slope_with_log_volume": null, "hydrostatic_bulk_modulus_GPa": 107}, "structure": {"cell": {"a": 8.182, "c": 3.419}, "sites": [["Zr", "3f", 0.3954, 0, 0], ["Zr", "3g", 0.7484, 0, 0.5], ["Rh", "1a", 0, 0, 0], ["In", "2d", "1/3", "2/3", 0.5]], "relaxed_in": "r²SCAN", "starting_structure": "a calculated one from the Alexandria database"}, "ground_state": {"method": "r²SCAN", "program": "our DFT code", "energy_above_hull_meV_per_atom": 19, "magnetic_order": "ferromagnetic", "kind_of_order_is_decided_in_this_method": false}, "repeats": [{"of": "a calculation under pressure", "report": ["Where the record gives no value, any figure that this repeat has for it isn't a value either.", "This is VASP's calculation of the response to pressure, in r²SCAN, after the crystal was relaxed again.", "Under pressure: with 2% less and more volume (steps of 0.02 in ln V), and the shape and atoms relaxed, in the same magnetic order, the pressure changes by +2.19 and −2.04 GPa, which is a bulk modulus of 106 GPa.", "The integral of the spin density's size, which is 0.15 μB per atom, changes by −9.71% when squeezed and by +5.92% when stretched, so d ln m/d ln V is 3.91. The net moment changes by −0.127 and +0.075 μB per formula unit.", "To allow for noise, this repeat takes a kink 1.5 times as large as a first run would. It may leave a strained cell's shape less fully relaxed."], "run_times": {"this_calculation": ["The learned potential PET-OMat, finite-difference Hessian to precondition DFT's relaxation, 4 runs (9 atoms): 7 to 9 s each on 4 vCPUs, summing to 31 s."]}}], "notes_on_the_results": {"notes": ["With 2% less and more volume (steps of 0.02 in ln V), and the shape and atoms relaxed, in the same magnetic order, the pressure changes by +2.21 and −2.06 GPa, which is a bulk modulus of 107 GPa. Each 1% of volume changes a by 0.32% and c by 0.36%.", "The integral of the spin density's size, which is 0.15 μB per atom, changes by −10.24% when squeezed and by +6.01% when stretched. Those make no single slope, as where the spin state changes. The squeezed side alone gives a d ln m/d ln V of 5.12 and the stretched side 3.01, and neither counts as a result.", "The remaining notes are on the crystal's structure and ground state.", "The magnetic order is undecided, since the lowest states are too close to rank with confidence. DFT often gives a metal weak moments that the real one lacks, so this one's may not be real."]}, "run_times": {"this_property": ["Our DFT code, r²SCAN relaxation in a fixed cell, 5 runs (9 atoms, 540 k-points, spin-polarised): from 40 s (1 step) to 77 s (4 steps) on 16 vCPUs (Intel Xeon), summing to 5.1 min."]}}